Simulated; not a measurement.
{"formula": "Fe2Co4Ga2C", "space_group": "I4/mmm", "property": "magnetic ground state among collinear orders", "method": {"name": "r²SCAN", "program": "dft", "known_error": "On metals of V to Ni other than oxides and halides in our tests, it told rightly whether a magnet has a net moment or is an antiferromagnet in 82 of 96, made strong magnets' net moments 14% too large on average, and gave moments to 13 of 22 that have no magnetic order. Its competing phases and elements may have used any of our builds. Put on one zero, their energies agreed within 0.13 meV per atom in nine of ten, but about one magnetic run in fifty ended in another state."}, "notes": ["The moments are spins alone, and a site's is that within a sphere whose radius is about 0.4 of its atom's shortest bond.", "r²SCAN puts the magnetic metals Cr, Fe and Co too low in energy beside many of their compounds, so one that has been made can seem unstable, most of all where that element is among its competing phases.", "Plain r²SCAN's moments in the antiferromagnetic metals that we tested were about right where the measured ones are large, but 1 to 2 μB too high where those are about 2 μB or less. Plain r²SCAN also gives moments, small or large, to many metals that have no magnetic order."], "caution": "Some of these results are doubtful; see the notes after them.", "structure": {"cell": {"a": 5.444, "c": 6.679}, "sites": [["Fe", "4e", 0, 0, 0.2898], ["Co", "8h", 0.2467, 0.2467, 0], ["Ga", "4d", 0, 0.5, 0.25], ["C", "2a", 0, 0, 0]], "relaxed_in": "r²SCAN", "starting_structure": "a calculated one from the Alexandria database"}, "values": {"magnetic_order": "antiferromagnetic", "kind_of_order_is_decided_in_this_method": true, "net_moment_μB_per_formula_unit": 0.0, "site_moments_μB": {"Fe": [2.6, -2.6], "Co": [1.23, -1.23], "C": [0.05, -0.05]}, "list_of_orders": [{"order": "the ground state's order (spins opposed in none of the Co–Fe pairs at 2.40 Å, none of the Co–Co pairs at 2.69 Å, all of the Co–Fe pairs at 2.71 Å and none of the Fe–Fe pairs at 2.81 Å)", "energy_meV_per_magnetic_atom": -68}, {"order": "spins opposed in none of the Co–Fe pairs at 2.40 Å, all of the Co–Co pairs at 2.69 Å, half of the Co–Fe pairs at 2.71 Å and none of the Fe–Fe pairs at 2.81 Å", "energy_meV_per_magnetic_atom": -0.9}, {"order": "parallel spins", "energy_meV_per_magnetic_atom": 0}, {"order": "Co opposed to Fe (spins opposed in all of the Co–Fe pairs at 2.40 Å, none of the Co–Co pairs at 2.69 Å, all of the Co–Fe pairs at 2.71 Å and none of the Fe–Fe pairs at 2.81 Å) (0.8 μB on Co)", "energy_meV_per_magnetic_atom": 238}]}, "ground_state": {"method": "r²SCAN", "program": "dft", "energy_above_hull_meV_per_atom": 141}, "notes_on_the_results": {"notes": ["By their coarse meshes of k-points, the list's energies can be several meV off.", "Spins are parallel out to 2.69 Å, and opposed in all of the Co–Fe pairs at 2.71 Å and in none of the Co–Co pairs at 2.76 Å.", "This is the lowest state found from 29 collinear starts. The list's distances and energies, per Fe or Co atom, are from rougher runs with fewer k-points, on one structure close to the final one. With the two compared states relaxed and with the full k-points, this state lies 39 meV per Fe or Co atom below parallel spins. The list leaves out further states, from +151 up."]}}